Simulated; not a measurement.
{"series": "Cd on In's site in different crystals", "what_changes": "the host, in order of its band gap", "about": "These values are gathered from the members' own records, and the series may have further members that aren't given here. A pair of members is compared in the methods that have both. The methods disagree on it if two put it in opposite orders, each by more than any stated margin, and it's otherwise too close to tell if one is within that margin. Signs are counted likewise. A percentage is null where the mean size is within the margin. Agreement between methods doesn't show that they're right.", "quantities": [{"quantity": "the donor level, at which it stops being positive, in eV below the conduction-band bottom", "methods_and_checks": ["Each member is one guest atom in a supercell at one k-point, corrected for the cell's size, and usually by a larger cell in r²SCAN, which in narrow gaps has four. With VASP its structures were searched for in PBEsol and relaxed in r²SCAN, with rVV10 where that is named. The hybrids HSE06 and DD-RSH-CAM, in our DFT code, start mainly from those and from each other's, and r²SCAN's levels are set against HSE06's band edges, so the three aren't independent. Spin–orbit coupling is left out. Where an element has several sites, members may be on different ones. A value that isn't settled is left out, and the members' own records have further doubts. On 104 measured levels r²SCAN was 14% of the gap off on average, which passed our mark. It missed on 3d metals on a site and in Ge. On 105 measured levels HSE06 was 13% of the gap off on average, which passed our mark. It missed on 3d metals on a site, on interstitials and in Ge. On 98 measured levels DD-RSH-CAM was 16% of the gap off on average, which passed our mark. It missed on 3d metals on a site, on interstitials, in Ge, on single acceptors, on interstitial hydrogen and on 3d metals. The tests of the method as it's run here weren't blind: the calculation, and our rules for which values count, were refined after results on those cases had been seen, though nothing was fitted to them. In earlier blind tests against measurement, all three passed our mark on hydrogen and missed it on single donors, and r²SCAN passed it on 3d metals and missed it on single acceptors. A level in the gap is never negative, so the tally of signs says nothing here."], "members": [{"member": "InN (P6_3mc)", "note": "None is counted, though there may be one, in r²SCAN and HSE06. At a charge of 0 the larger supercell gave no usable energy for its lowest state. In DD-RSH-CAM a state came from a start with a further trapped hole, which r²SCAN wasn't given.", "DD-RSH-CAM": 0.55}, {"member": "InSb (F-43m)", "note": "None was found in each method."}, {"member": "InAs (F-43m)", "note": "None was found in each method."}, {"member": "In3AlAs4 (P-43m)", "note": "None was found in each method."}, {"member": "InP (F-43m)", "note": "None was found in each method. It was also given starting structures that our other runs suggested, which other members may have lacked."}, {"member": "InAl3As4 (P-43m)", "note": "None was found in each method."}, {"member": "InAlP2 (P-4m2)", "note": "None was found in r²SCAN and HSE06. It isn't settled in DD-RSH-CAM."}, {"member": "InAl3P4 (P-43m)", "note": "None was found in r²SCAN. None is counted, though there may be one, in HSE06. It isn't settled in DD-RSH-CAM."}, {"member": "InAl7N8 (Cm)", "note": "None is counted, though there may be one, in r²SCAN.", "HSE06": 4.06, "DD-RSH-CAM": 4.24}]}, {"quantity": "the acceptor level, at which it turns negative, in eV above the valence-band top", "methods_and_checks": ["Each member is one guest atom in a supercell at one k-point, corrected for the cell's size, and usually by a larger cell in r²SCAN, which in narrow gaps has four. With VASP its structures were searched for in PBEsol and relaxed in r²SCAN, with rVV10 where that is named. The hybrids HSE06 and DD-RSH-CAM, in our DFT code, start mainly from those and from each other's, and r²SCAN's levels are set against HSE06's band edges, so the three aren't independent. Spin–orbit coupling is left out. Where an element has several sites, members may be on different ones. A value that isn't settled is left out, and the members' own records have further doubts. On 104 measured levels r²SCAN was 14% of the gap off on average, which passed our mark. It missed on 3d metals on a site and in Ge. On 105 measured levels HSE06 was 13% of the gap off on average, which passed our mark. It missed on 3d metals on a site, on interstitials and in Ge. On 98 measured levels DD-RSH-CAM was 16% of the gap off on average, which passed our mark. It missed on 3d metals on a site, on interstitials, in Ge, on single acceptors, on interstitial hydrogen and on 3d metals. The tests of the method as it's run here weren't blind: the calculation, and our rules for which values count, were refined after results on those cases had been seen, though nothing was fitted to them. In earlier blind tests against measurement, all three passed our mark on hydrogen and missed it on single donors, and r²SCAN passed it on 3d metals and missed it on single acceptors. A level in the gap is never negative, so the tally of signs says nothing here."], "members": [{"member": "InN (P6_3mc)", "note": "It isn't settled in r²SCAN. At a charge of 0 the larger supercell gave no usable energy for its lowest state. In DD-RSH-CAM a state came from a start with a further trapped hole, which r²SCAN wasn't given.", "HSE06": 0.29, "DD-RSH-CAM": 0.53}, {"member": "InSb (F-43m)", "note": "A hydrogen-like model gives it in each method.", "r²SCAN+rVV10": 0.02, "HSE06": 0.02, "DD-RSH-CAM": 0.02}, {"member": "InAs (F-43m)", "note": "A hydrogen-like model gives it in each method.", "r²SCAN+rVV10": 0.02, "HSE06": 0.02, "DD-RSH-CAM": 0.02}, {"member": "In3AlAs4 (P-43m)", "note": "It is probably shallower than is given in r²SCAN+rVV10. A spread carrier makes it less sure in HSE06 and DD-RSH-CAM.", "r²SCAN+rVV10": 0.11, "HSE06": 0.18, "DD-RSH-CAM": 0.25}, {"member": "InP (F-43m)", "note": "A hydrogen-like model gives it in each method. It was also given starting structures that our other runs suggested, which other members may have lacked.", "r²SCAN+rVV10": 0.04, "HSE06": 0.04, "DD-RSH-CAM": 0.04}, {"member": "InAl3As4 (P-43m)", "note": "It is probably shallower than is given in r²SCAN. A spread carrier makes it less sure in HSE06 and DD-RSH-CAM.", "r²SCAN": 0.18, "HSE06": 0.28, "DD-RSH-CAM": 0.37}, {"member": "InAlP2 (P-4m2)", "note": "It is probably shallower than is given in r²SCAN. A spread carrier makes it less sure in HSE06. It isn't settled in DD-RSH-CAM.", "r²SCAN": 0.14, "HSE06": 0.28}, {"member": "InAl3P4 (P-43m)", "note": "It is probably shallower than is given in r²SCAN. A spread carrier makes it less sure in HSE06. It isn't settled in DD-RSH-CAM.", "r²SCAN": 0.24, "HSE06": 0.36}, {"member": "InAl7N8 (Cm)", "note": "It rests on a trapped carrier's orbital in r²SCAN.", "r²SCAN": 1.26, "HSE06": 0.99, "DD-RSH-CAM": 1.55}], "agreement": {"margin": 0.05, "all methods": {"on_each_member's_sign": {"agree": 6, "disagree": 0, "too_close_to_tell": 3}, "on_each_pair's_order": {"agree": 21, "disagree": 0, "too_close_to_tell": 5}}, "DD-RSH-CAM against HSE06": {"on_each_member's_sign": {"agree": 4, "disagree": 0, "too_close_to_tell": 3}, "on_each_pair's_order": {"agree": 17, "disagree": 0, "too_close_to_tell": 4}, "mean_difference": 0.137, "mean_absolute_difference_as_percent_of_the_mean_size": 52.7, "mean_absolute_difference_in_changes_between_members_as_percent_of_their_mean_size": 61.0}, "r²SCAN+rVV10 against HSE06": {"on_each_member's_sign": {"agree": 1, "disagree": 0, "too_close_to_tell": 3}, "on_each_pair's_order": {"agree": 3, "disagree": 0, "too_close_to_tell": 3}, "mean_difference": -0.0175, "mean_absolute_difference_as_percent_of_the_mean_size": 26.9, "mean_absolute_difference_in_changes_between_members_as_percent_of_their_mean_size": 42.0}, "r²SCAN against HSE06": {"on_each_member's_sign": {"agree": 4, "disagree": 0}, "on_each_pair's_order": {"agree": 5, "disagree": 0, "too_close_to_tell": 1}, "mean_difference": -0.0225, "mean_absolute_difference_as_percent_of_the_mean_size": 33.0, "mean_absolute_difference_in_changes_between_members_as_percent_of_their_mean_size": 56.6}}}, {"quantity": "formation energy from the elements at 0 K, with the Fermi level in mid-gap, in eV", "methods_and_checks": ["The guest comes from its element at 0 K, and any atom that it replaces returns to its own, so no compound limits their chemical potentials. The Fermi level is in the middle of HSE06's gap, and each method has its own lowest charge there. The elements have r²SCAN's structures and magnetic orders in each method, but for weak moments and moves worth under 0.05 eV, and any change that r²SCAN found in a larger supercell is added in each. Unless it's noted otherwise, the r²SCAN and rev-vdW-DF2 values are VASP's, shifted by our DFT code's difference from it on single points in r²SCAN. The HSE06 value comes from the same code and supercells as its levels, with no dispersion forces. The rev-vdW-DF2 value comes from single points in VASP on r²SCAN's structures and spins, at each charge within 0.5 eV of the lowest in r²SCAN. HSE06's and rev-vdW-DF2's formation energies haven't been checked against measurements."], "members": [{"member": "InN (P6_3mc)", "note": "At a charge of 0 the larger supercell gave no usable energy for its lowest state. In DD-RSH-CAM a state came from a start with a further trapped hole, which r²SCAN wasn't given.", "HSE06": 2.62}, {"member": "InSb (F-43m)", "r²SCAN+rVV10": 0.64, "HSE06": 0.56, "rev-vdW-DF2": 0.47}, {"member": "InAs (F-43m)", "r²SCAN+rVV10": 0.97, "HSE06": 0.96, "rev-vdW-DF2": 0.81}, {"member": "In3AlAs4 (P-43m)", "r²SCAN+rVV10": 0.83, "HSE06": 0.81, "rev-vdW-DF2": 0.67}, {"member": "InP (F-43m)", "note": "It was also given starting structures that our other runs suggested, which other members may have lacked.", "r²SCAN+rVV10": 0.84, "HSE06": 0.81, "rev-vdW-DF2": 0.63}, {"member": "In2O3 (Ia-3)", "r²SCAN": 3.15, "HSE06": 3.04, "rev-vdW-DF2": 2.98}, {"member": "ZnInGaO4 (R3m)", "r²SCAN": 2.74, "HSE06": 2.72, "rev-vdW-DF2": 2.61}, {"member": "InAl3As4 (P-43m)", "r²SCAN": 0.59, "HSE06": 0.55, "rev-vdW-DF2": 0.43}, {"member": "InAlP2 (P-4m2)", "r²SCAN": 0.62, "HSE06": 0.59, "rev-vdW-DF2": 0.43}, {"member": "InAl3P4 (P-43m)", "r²SCAN": 0.83, "HSE06": 0.79, "rev-vdW-DF2": 0.63}, {"member": "InAl7N8 (Cm)", "r²SCAN": 1.76, "HSE06": 1.7, "rev-vdW-DF2": 1.53}], "agreement": {"margin": 0.1, "all methods": {"on_each_member's_sign": {"agree": 10, "disagree": 0}, "on_each_pair's_order": {"agree": 39, "disagree": 0, "too_close_to_tell": 6}}, "rev-vdW-DF2 against HSE06": {"on_each_member's_sign": {"agree": 10, "disagree": 0}, "on_each_pair's_order": {"agree": 39, "disagree": 0, "too_close_to_tell": 6}, "mean_difference": -0.134, "mean_absolute_difference_as_percent_of_the_mean_size": 10.7, "mean_absolute_difference_in_changes_between_members_as_percent_of_their_mean_size": 4.6}, "r²SCAN against HSE06": {"on_each_member's_sign": {"agree": 6, "disagree": 0}, "on_each_pair's_order": {"agree": 14, "disagree": 0, "too_close_to_tell": 1}, "mean_difference": 0.05, "mean_absolute_difference_as_percent_of_the_mean_size": 3.2, "mean_absolute_difference_in_changes_between_members_as_percent_of_their_mean_size": 2.7}, "r²SCAN+rVV10 against HSE06": {"on_each_member's_sign": {"agree": 4, "disagree": 0}, "on_each_pair's_order": {"agree": 5, "disagree": 0, "too_close_to_tell": 1}, "mean_difference": 0.035, "mean_absolute_difference_as_percent_of_the_mean_size": 4.5, "mean_absolute_difference_in_changes_between_members_as_percent_of_their_mean_size": 18.3}}}]}